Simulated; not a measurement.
{"formula": "Na2AuAs", "space_group": "Cmcm", "property": "large polarons", "method": {"name": "r²SCAN, by Fröhlich's model and Feynman's solution of it, from the band masses, the Born charges and the vibrations at Γ", "program": "dft", "known_error": "In our tests on six simple semiconductors and halides, the electrons' coupling lay within 20% of the value that follows from measurements in five (listed by Devreese, arXiv:cond-mat/0004497) and was half of it in CuCl (whose measured phonon we took from memory), and holes, edges of d or f bands and compounds of Pb, Bi or Po weren't tested."}, "notes": ["Spin–orbit coupling is left out. Where an edge is made of the levels of Au or As, other than s levels, it can change that carrier's mass severalfold, and the other values change with the mass.", "Masses are in electron masses, at the polar phonons' energy from each band edge, and α is the Fröhlich coupling. The model leaves out short-range forces, which can trap a carrier whatever its α.", "Here k is in the reciprocal vectors of the cell that is given.", "The remaining notes are on the crystal's structure and ground state.", "With spin–orbit coupling a gap in r²SCAN is usually too narrow, so it needn't be nearer the real one than the gap without."], "caution": "Some of these results are doubtful; see the notes after them.", "values": {"electron_frohlich_coupling": null, "electron_polaron_binding_meV": null, "electron_polaron_mass_m_e": null, "hole_frohlich_coupling": null, "hole_polaron_binding_meV": null, "hole_polaron_mass_m_e": null, "mean_longitudinal_polar_phonon_meV": 19}, "structure": {"cell": {"a": 8.792, "b": 7.092, "c": 5.755}, "sites": [["Na", "8g", 0.1792, 0.3464, 0.25], ["Au", "4a", 0, 0, 0], ["As", "4c", 0, 0.71, 0.25]], "relaxed_in": "r²SCAN", "starting_structure": "a calculated one from the Materials Project"}, "ground_state": {"method": "r²SCAN", "program": "dft", "energy_above_hull_meV_per_atom": 0, "magnetic_order": "none"}, "notes_on_the_results": {"notes": ["ε∞ is 12.34 and ε₀ is 20.9, and 1/ε∞ − 1/ε₀, as a mean over directions, is 0.0355. The longitudinal polar modes that screen most lie between 10 and 30 meV.", "Electrons, at Γ: the conductivity mass is 0.20, and α uses ⟨√m⟩² = 0.27. Summed over the polar modes, α is 0.53, and with a mean phonon of 20 meV the length √(ħ/2mω) is 26.7 Å. The polaron is bound by 10.5 meV, and its mass is 0.22. With the band's anisotropy, the coupling is taken to add to the polaron's mass as α = 0.68 would in a round band. By direction and band, the masses run from about 0.081 to 0.88 or more, so one mass stands for them only roughly. None of these numbers for the electrons counts as a value, since in r²SCAN another valley at the zone-boundary point k = (1, 0, 0), or a flat stretch of the band, lies within 0.05 eV of their edge, and the model leaves that out.", "Holes, at a point near k = (0, 0.57, 0): the conductivity mass is 0.27, and α uses ⟨√m⟩² = 0.48. Summed over the polar modes, α is 0.73, and with a mean phonon of 20 meV the length √(ħ/2mω) is 19.8 Å. The polaron is bound by 14.8 meV, and its mass is 0.34. With the band's anisotropy, the coupling is taken to add to the polaron's mass as α = 1.17 would in a round band. By direction and band, the masses run from about 0.094 to 3.4 or more, so one mass stands for them only roughly. None of these numbers for the holes counts as a value, since in r²SCAN another valley at the zone-boundary point k = (1, 0, 0), or a flat stretch of the band, lies within 0.05 eV of their edge, and the model leaves that out.", "With so narrow a calculated gap, ε∞ and a light band's mass can be far off, and the polarons' values with them.", "The remaining notes are on the crystal's structure and ground state.", "At its size, the gap in r²SCAN is typically 20 to 40% too narrow, by our tests, and can be under half the real one."]}, "run_times": {"this_property": ["r²SCAN DFPT Γ-point phonons, permittivity and Born charges with their ground state (8 atoms, 240 k-points, further k-points of its own for the field's response): 2.4 min on 16 vCPUs (Intel Xeon).", "r²SCAN single point with band energies, 6 runs (8 atoms, 144 k-points): from 7 s (bands at 4 k-points) to 20 s (bands at 98 k-points) on 4 vCPUs (AMD EPYC), summing to 71 s.", "Together these used 43 vCPU-minutes."]}}